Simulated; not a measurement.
{"formula": "Cu7Si", "space_group": "Fm-3m", "property": "surface energy and work function", "of": {"face": "(1 1 0)", "terminations": ["Cu3Si, with 4 Cu at 1.27 Å beneath it as cut", "4 Cu, with Cu3Si at 1.27 Å beneath it as cut"]}, "method": {"name": "r²SCAN on a slab", "program": "dft", "known_error": "In our r²SCAN tests, work functions were 0.2 eV too low on average and up to 0.7 (37 faces of 16 crystals), and five elements' mean surface energies within 21% of measurement; compounds' are untested."}, "notes": ["The surface stress is rough: in our test on one face of a metal, it went from 0.8 to 1.9 N/m with the mesh and the thickness.", "The cut breaks 49.6 Cu–Cu (2.53 Å) and 16.5 Cu–Si (2.53 Å) bonds per nm², for the two new faces together.", "The slab's two sides differ, so its energy and stress are their means, and any pair of numbers is in the order of the terminations.", "The slab is bare and stoichiometric. A learned potential (PET-OMat) chose its cut and starting positions, from which r²SCAN relaxed it, with its middle held. A reconstruction may have been missed, and no other thickness was tried."], "values": {"mean_surface_energy_J_per_m2": 1.72, "work_function_eV": [4.43, 4.34], "mean_tensile_surface_stress_averaged_over_directions_N_per_m": 1.4, "outer_atoms_move_out_from_slab_middle_A": [{"Cu": {"least": -0.17, "greatest": -0.02}, "Si": -0.18}, {"Cu": -0.12}]}, "structure": {"cell": {"a": 7.167}, "sites": [["Cu", "4a", 0, 0, 0], ["Cu", "24d", 0, 0.25, 0.25], ["Si", "4b", 0.5, 0.5, 0.5]], "relaxed_in": "r²SCAN", "starting_structure": "a calculated one from the Alexandria database", "slab": {"atoms": 40, "thickness_A": 12.7, "surface_cell": {"a": 5.07, "b": 7.17, "gamma": 90.0}}}, "ground_state": {"method": "r²SCAN", "program": "dft", "energy_above_hull_meV_per_atom": 12, "magnetic_order": "none"}, "notes_on_the_results": {"notes": ["Another cut of this face gives 1.71 J/m², as the mean of its two sides.", "Another cut of this face gives 1.72 J/m²."]}, "run_times": {"this_property": ["The learned potential PET-OMat, first guess at the structure, which DFT may not use (8 atoms): 11 s on 4 vCPUs (Intel Xeon).", "The learned potential PET-OMat, screening and relaxations of candidate slabs, 3 runs (at most 112 atoms): from 32 s (1 face) to 67 s (7 faces) on 16 vCPUs (AMD EPYC), summing to 2.2 min.", "r²SCAN relaxation in a fixed cell, 2 runs (24 atoms, 64 k-points, cell with vacuum, 4 steps): 59 to 86 s each on 4 vCPUs (Intel Xeon).", "r²SCAN relaxation in a fixed cell, 3 runs (40 atoms, 48 k-points, cell with vacuum, 4 steps): 53 to 75 s each on 16 vCPUs, summing to 3.3 min.", "r²SCAN single point, 5 runs: from 47 s (8 atoms, 2,299 k-points) to 3.6 min (8 atoms, 2,288 k-points) on 4 vCPUs (Intel Xeon), summing to 8.1 min.", "r²SCAN single point, 3 runs (40 atoms, 88 k-points, cell with vacuum): 67 to 84 s each on 16 vCPUs (AMD EPYC), summing to 3.6 min.", "Together these used 3.2 vCPU-hours.", "These runs were for 5 cuts of its faces together."]}}